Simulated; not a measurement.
{"formula": "Tl2MgPaSe4", "space_group": "P2/m", "property": "magnetic ground state among collinear orders", "method": {"name": "r²SCAN+rVV10", "program": "dft", "known_error": "On compounds of Ce, Yb and the actinides in our tests, it told rightly whether a magnet has a net moment or is an antiferromagnet in 29 of 41, and gave moments to 30 of 43 that have no magnetic order. Its competing phases and elements may have used any of our builds. Put on one zero, their energies agreed within 0.13 meV per atom in nine of ten, but about one magnetic run in fifty ended in another state."}, "notes": ["The moments are spins alone, and a site's is that within a sphere whose radius is about 0.4 of its atom's shortest bond.", "A partly filled 5f shell has several states in r²SCAN, and a calculation can end in one that is up to 0.1 eV per atom above the lowest, with another gap and another ranking of the magnetic orders.", "The moments on protactinium are the spins alone, without the orbital moment, which opposes the spin and is usually as large or larger. The real moments on protactinium, and their order, may be quite different, or they may vanish."], "caution": "Some of these results are doubtful; see the notes after them.", "values": {"magnetic_order": "antiferromagnetic", "kind_of_order_is_decided_in_this_method": true, "net_moment_μB_per_formula_unit": 0.0, "site_moments_μB": {"Pa": [0.97, -0.97]}, "list_of_orders": [{"order": "the ground state's order (spins opposed in all of the Pa–Pa pairs at 4.15 Å, none at 6.98 Å and all at 8.10 Å)", "energy_meV_per_magnetic_atom": -1.4}, {"order": "spins opposed in all of the Pa–Pa pairs at 4.15 Å, none at 6.98 Å and none at 8.10 Å", "energy_meV_per_magnetic_atom": -1.1}, {"order": "spins opposed in none of the Pa–Pa pairs at 4.15 Å, none at 6.98 Å and all at 8.10 Å", "energy_meV_per_magnetic_atom": -0.8}, {"order": "spins opposed in all of the Pa–Pa pairs at 4.15 Å, all at 6.98 Å and none at 8.10 Å", "energy_meV_per_magnetic_atom": -0.6}, {"order": "parallel spins", "energy_meV_per_magnetic_atom": 0}]}, "structure": {"cell": {"a": 6.977, "b": 4.149, "c": 8.097, "beta": 107.41}, "sites": [["Tl", "1a", 0, 0, 0], ["Tl", "1e", 0.5, 0.5, 0], ["Mg", "1f", 0, 0.5, 0.5], ["Pa", "1g", 0.5, 0, 0.5], ["Se", "2m", 0.227, 0, 0.6971], ["Se", "2n", 0.2592, 0.5, 0.2923]], "relaxed_in": "r²SCAN+rVV10", "starting_structure": "a calculated one from the Alexandria database"}, "ground_state": {"method": "r²SCAN+rVV10", "program": "dft", "energy_above_hull_meV_per_atom": null}, "notes_on_the_results": {"notes": ["By their coarse meshes of k-points, the list's energies can be several meV off.", "Spins are opposed in all of the Pa–Pa pairs at 4.15 Å. The spins form alternating (011) layers, 3.7 Å apart.", "This is the lowest state found from nine collinear starts. The list's distances and energies, per Pa, are from rougher runs with fewer k-points, on the structure relaxed from parallel spins. With the full k-points, and relaxed only where that promised a gain, this state lies 1.7 meV per Pa below parallel spins. Relaxing this order promised next to no gain, so its structure is the one to which the parallel start relaxed. The list leaves out further states, from +0.2 up.", "r²SCAN puts the filled 5f levels of protactinium too high and the empty ones too low, so the real gap may be much wider than r²SCAN's. The ground state leaves out spin–orbit coupling, which may narrow or close its gap.", "The f electrons can settle in several states here, and a plain start needn't reach the lowest. So after a first relaxation and search of the magnetic orders, the DFT code searched for it, on coarse settings and with no symmetry imposed. The r²SCAN+rVV10 structure and order were then found again, starting from that search's orbitals, which may have less symmetry than the structure that is given. A lower state may still exist, as in a larger cell. The starts and orders that this record tells of are the second search's. Each search of the orbitals was also tried with a negligible U, of 10⁻⁶ eV, which can change where it ends. The crystal isn't compared with competing phases, since their orbitals weren't searched in that way. The ground state wasn't run with spin–orbit coupling, since such a run can't be started from chosen orbitals here."]}}